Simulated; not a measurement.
{"formula": "RbLa(SO4)2", "space_group": "P2/c", "property": "electric field gradients and quadrupole couplings", "method": {"name": "r²SCAN", "program": "dft", "known_error": "In our tests on 74 crystals, 83 quadrupole couplings of various elements lay typically 10% from the measured ones, and within 25% four times in five, though small ones can be far off."}, "notes": ["The gradients are for atoms at rest. Vzz is the tensor's principal value of largest size. A coupling is the size of eQVzz/h, for the isotope's tabulated quadrupole moment Q (Stone, IAEA, INDC(NDS)-0833, 2021). A site's number counts its element's sites in the structure's order.", "The remaining notes are on the crystal's structure and ground state.", "The gap in r²SCAN is typically 20 to 30% too narrow, by our tests."], "caution": "Some of these results are doubtful; see the notes after them.", "structure": {"cell": {"a": 8.917, "b": 5.368, "c": 8.029, "beta": 94.78}, "sites": [["Rb", "2e", 0, 0.2012, 0.25], ["La", "2f", 0.5, 0.1258, 0.25], ["S", "4g", 0.2738, 0.3039, 0.8431], ["O", "4g", 0.1364, 0.294, 0.9265], ["O", "4g", 0.2679, 0.1395, 0.6938], ["O", "4g", 0.3092, 0.4371, 0.2955], ["O", "4g", 0.4083, 0.2066, 0.9526]], "relaxed_in": "r²SCAN", "starting_structure": "a guess, made by putting other elements into another crystal's structure, and relaxing or resizing it with learned potentials"}, "values": {"sites": {"Rb": {"Vzz_1e21_V_per_m2": -3.15, "asymmetry": 0.71, "isotope": "87Rb", "quadrupole_coupling_size_MHz": 10.2, "highest_NQR_line_MHz": 5.5}, "La": {"Vzz_1e21_V_per_m2": -6.87, "asymmetry": 0.71, "Vzz_axis": "at 62° to its shortest bond (to O)", "isotope": "139La", "quadrupole_coupling_size_MHz": 34.2, "highest_NQR_line_MHz": 6.95}, "S": {"Vzz_1e21_V_per_m2": -3.0, "asymmetry": 0.94, "isotope": "33S", "quadrupole_coupling_size_MHz": 5.04, "highest_NQR_line_MHz": 2.87}, "O1": {"Vzz_1e21_V_per_m2": 12.5, "asymmetry": 0.1, "isotope": "17O", "quadrupole_coupling_size_MHz": 7.77, "highest_NQR_line_MHz": 2.33}, "O2": {"Vzz_1e21_V_per_m2": 12.8, "asymmetry": 0.09, "isotope": "17O", "quadrupole_coupling_size_MHz": 7.95, "highest_NQR_line_MHz": 2.38}, "O3": {"Vzz_1e21_V_per_m2": 13.5, "asymmetry": 0.05, "isotope": "17O", "quadrupole_coupling_size_MHz": 8.38, "highest_NQR_line_MHz": 2.51}, "O4": {"Vzz_1e21_V_per_m2": 13.3, "asymmetry": 0.15, "isotope": "17O", "quadrupole_coupling_size_MHz": 8.23, "highest_NQR_line_MHz": 2.46}}}, "ground_state": {"method": "r²SCAN", "program": "dft", "energy_above_hull_meV_per_atom": 19, "magnetic_order": "none"}, "notes_on_the_results": {"notes": ["Where the asymmetry is near 1, Vzz's sign and axis say little.", "The remaining notes are on the crystal's structure and ground state.", "The crystal lies 19 meV per atom above another structure of this formula, one built by analogy with a form of RbEuS₂O₈, in space group C2/c."]}, "run_times": {"this_property": ["r²SCAN single point with electric field gradients (24 atoms, 120 k-points): 6 s on 16 vCPUs (AMD EPYC)."]}}